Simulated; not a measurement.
{"formula": "YAgSe2", "space_group": "P2_12_12_1", "property": "point defect", "of": {"defect": "Mg on Y's site"}, "method": {"name": "r²SCAN supercell at one k-point, searched from several starting structures in PBEsol, corrected for its size, and set against HSE06's band edges", "program": "VASP 6.6.1, with our DFT code for the band edges and the permittivity, and pydefect 0.10.1 for the correction", "known_error": "Twenty-four acceptors' levels were 0.26 eV from measured ones on average, and mostly too deep; formation energies were 0.5 eV off for Schottky and Frenkel pairs, nearly all in halides, and a like calculation of neutral oxygen vacancies was 0.8 eV off."}, "notes": ["Charges from +1 to −1 were calculated, in a supercell of 64 atoms whose images lie 10.9 Å apart. There, at one mean-value k-point, away from Γ, VASP relaxed eight defect structures with PBEsol, and then, with r²SCAN, the best at each charge that the defect held. A relaxation stops, often at its first step in the second functional, once it is predicted to gain under 4 meV more in the first or 8 meV in the second, and that gain is counted. One that runs out of steps may have up to 50 meV left. The size correction (after Kumagai and Oba) uses a static permittivity of 14.6 to 17.3 by axis.", "Only the nearest neighbours are listed, so longer bonds may be left out.", "The remaining notes are on the crystal's structure and ground state.", "A real form can lie above another if it is made at high pressure or temperature. DFT can also misrank two forms, as r²SCAN puts rutile above anatase, and hcp Co above bcc.", "r²SCAN puts Cu's and Ag's filled d levels too high, so such a compound's gap is typically 0.6 to 1.1 eV too narrow, and can close."], "values": {"host_band_gap_eV": 2.06, "stable_charges": [0, -1], "transition_levels": [{"charges": "0/-1", "above_valence_band_eV": 0.03, "below_conduction_band_eV": 2.03, "kind": "shallow acceptor"}], "formation_energy_with_fermi_level_at_valence_band_top_eV": {"0": 0.9, "-1": 0.93}, "formation_energy_with_fermi_level_in_mid_gap_eV": -0.09, "growth_for_these_energies": {"favours_the_defect": "most", "chemical_potentials_from_elements_at_0_K_eV": {"Mg": -2.9, "Y": -5.43}, "in_equilibrium_with": ["solid Ag₂Se from the Materials Project", "solid AgSe₂ (structure by analogy)", "solid MgSe from the Materials Project"]}}, "structure": {"cell": {"a": 4.243, "b": 6.821, "c": 13.787}, "sites": [["Ag", "4a", 0.005, 0.2051, 0.3743], ["Y", "4a", 0.2302, 0.7055, 0.3725], ["Se", "4a", 0.2305, 0.5905, 0.7262], ["Se", "4a", 0.2349, 0.991, 0.5258]], "relaxed_in": "r²SCAN", "starting_structure": "a calculated one from the Materials Project"}, "ground_state": {"method": "r²SCAN", "program": "our DFT code", "energy_above_hull_meV_per_atom": 10, "magnetic_order": "none"}, "notes_on_the_results": {"notes": ["Aligned by the mean electrostatic potential, HSE06's valence-band top lies 0.33 eV below r²SCAN's, and its conduction-band bottom 0.16 eV above r²SCAN's, whose gap is 1.57 eV with the supercell's settings. Unless it is said below, a deep level stays put while those edges move, so its depth changes by that edge's shift.", "The level (0/−1) is shallow: no deeper state of its hole was found by a search that began in PBEsol, and a hydrogen-like model with a calculated band mass of 0.57 free-electron masses binds it by roughly 0.03 eV.", "At a charge of −1, it has 6 Se at 2.75 to 2.82 Å, where Y had 6 Se at 2.86 to 2.89 Å.", "With the Fermi level less than 1.12 eV below the conduction-band bottom its energy is below zero, so it would form until it had pushed the Fermi level back.", "The remaining notes are on the crystal's structure and ground state.", "The crystal lies 10 meV per atom above another structure of this formula, one built by analogy with a form of YAgTe₂, in space group P-42_1m."]}, "run_times": {"this_property": ["Our DFT code, r²SCAN single point (16 atoms, 24 k-points): 18 s on 4 vCPUs (AMD EPYC).", "Our DFT code, HSE06 single point with band energies (16 atoms, 24 k-points, bands at 2 k-points): 3.4 min on 16 vCPUs (AMD EPYC).", "Our DFT code, r²SCAN single point with band energies (16 atoms, 64 k-points, bands at 4 k-points): 32 s on 4 vCPUs (AMD EPYC).", "Our DFT code, r²SCAN DFPT Γ-point phonons, permittivity and Born charges with their ground state (16 atoms, 48 k-points, further k-points of its own for the field's response): 3.0 min on 16 vCPUs (AMD EPYC).", "pydefect, finite-size charge corrections, 8 runs: 2 to 4 s each on 4 vCPUs (AMD EPYC), summing to 19 s.", "Its runs, timed or not, include those on the perfect crystal, and any on an element, but not those behind its hull of competing phases."]}}